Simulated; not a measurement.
{"formula": "Nb2NiRuSn2", "space_group": "I-42d", "property": "point defect", "of": {"defect": "interstitial H"}, "method": {"name": "r²SCAN supercell at one k-point, searched from several starting structures in PBEsol, corrected for its size, and set against HSE06's band edges", "program": "VASP 6.6.1, with our DFT code for the band edges and the permittivity, and pydefect 0.10.1 for the correction", "known_error": "Hydrogen's levels were 0.07 eV from measured ones on average in eight semiconductors; formation energies were 0.5 eV off for Schottky and Frenkel pairs, nearly all in halides, and a like calculation of neutral oxygen vacancies was 0.8 eV off."}, "notes": ["Charges from +1 to −1 were calculated, in a supercell of 60 atoms whose images lie 11.4 Å apart. There, at one mean-value k-point, away from Γ, VASP relaxed 13 defect structures with PBEsol, and then, with r²SCAN, the best at each charge that the defect held. A relaxation stops, often at its first step in the second functional, once it is predicted to gain under 4 meV more in the first or 8 meV in the second, and that gain is counted. One that runs out of steps may have up to 50 meV left. The size correction (after Kumagai and Oba) uses a static permittivity of 35 to 36 by axis.", "This method can miss carriers that trap themselves on low-spin Co in its oxides, so it may miss one on Ni and Ru here, and a shallow level may in truth be deep.", "H₂ is taken as no richer than at 1000 K and 1 bar, and all else is at 0 K.", "Only its likeliest places were calculated, so a lower one may have been missed. Only the nearest neighbours are listed, so longer bonds may be left out.", "The remaining notes are on the crystal's structure and ground state.", "In an intermetallic compound, boride, carbide or silicide of a transition metal, the gap in r²SCAN can be too wide as well as too narrow."], "caution": "Some of these results are doubtful; see the notes after them.", "structure": {"cell": {"a": 6.085, "c": 12.134}, "sites": [["Nb", "8d", 0.2532, 0.25, 0.125], ["Ni", "4a", 0, 0, 0], ["Ru", "4b", 0, 0, 0.5], ["Sn", "8d", 0.7626, 0.25, 0.125]], "relaxed_in": "r²SCAN", "starting_structure": "a calculated one from the Open Quantum Materials Database"}, "values": {"host_band_gap_eV": 0.57, "stable_charges": [1, 0], "transition_levels": [{"charges": "+1/0", "above_valence_band_eV": 0.56, "below_conduction_band_eV": 0.01, "kind": "shallow donor"}], "formation_energy_with_fermi_level_at_valence_band_top_eV": {"+1": 0.48, "0": 1.04}, "formation_energy_with_fermi_level_in_mid_gap_eV": 0.77, "growth_for_these_energies": {"favours_the_defect": "most", "chemical_potentials_from_elements_at_0_K_eV": {"H": -0.71}, "in_equilibrium_with": ["H₂ gas at 1000 K and 1 bar"]}}, "ground_state": {"method": "r²SCAN", "program": "our DFT code", "energy_above_hull_meV_per_atom": 0, "magnetic_order": "none"}, "notes_on_the_results": {"notes": ["Aligned by the mean electrostatic potential, HSE06's valence-band top lies 0.32 eV below r²SCAN's, and its conduction-band bottom 0.10 eV below r²SCAN's, whose gap is 0.34 eV with the supercell's settings. These values leave out spin–orbit coupling, which hardly changes the ground state's gap. Unless it is said below, a deep level stays put while those edges move, so its depth changes by that edge's shift.", "The level (+1/0) is shallow: no deeper state of its electron was found by a search that began in PBEsol, and a hydrogen-like model with a calculated band mass of 0.73 free-electron masses binds it by under 0.01 eV.", "At a charge of +1, it has 1 Ru at 1.68 Å.", "With the Fermi level at the valence-band top, the formation energy is 2.47 eV at a charge of −1. By these runs that charge is never stable, and in a larger cell the defect may not keep it."]}, "run_times": {"this_property": ["Our DFT code, r²SCAN single point (12 atoms, 75 k-points): 10 s on 4 vCPUs (AMD EPYC).", "Our DFT code, HSE06 single point with band energies (12 atoms, 75 k-points, bands at 5 k-points): 2.4 min on 16 vCPUs (AMD EPYC).", "Our DFT code, r²SCAN single point with band energies (12 atoms, 75 k-points, bands at 4 k-points): 8 s on 4 vCPUs (AMD EPYC).", "Our DFT code, r²SCAN DFPT Γ-point phonons, permittivity and Born charges with their ground state (12 atoms, 200 k-points, further k-points of its own for the field's response): 2.6 min on 16 vCPUs (AMD EPYC).", "pydefect, finite-size charge corrections, 13 runs: 2 s each on 4 vCPUs (AMD EPYC), summing to 26 s.", "Its runs, timed or not, include those on the perfect crystal, and any on an element, but not those behind its hull of competing phases."]}}